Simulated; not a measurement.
{"title": "Zn(C₂H₅)₂(g) → ZnC₂H₅* + C₂H₅*, at two bonded surface atoms (bare In and bare Sb) on InSb(110)", "sort": "dissociative adsorption", "process": "epitaxy on InSb from the vapour, or its doping, pretreatment or contamination", "equation": "Zn(C₂H₅)₂(g) → ZnC₂H₅* + C₂H₅*", "surface": "InSb(110): unreconstructed, and the face of cleavage rather than the usual one of growth. It is clean. The site is two bonded surface atoms (In and Sb), which are bare. In the equation, * marks a group on the surface.", "molecules": ["diethylzinc"], "series": [{"series": "dissociative adsorption, as the crystal changes (reaction: Zn(C₂H₅)₂(g) → ZnC₂H₅* + C₂H₅*; face: (110); cover of the other sites: none; site: two bonded surface atoms)", "what_changes": "the crystal", "here": "InSb, at two bonded surface atoms (bare In and bare Sb)"}, {"series": "dissociative adsorption, as the reaction changes (crystal: InSb; face: (110); cover of the other sites: none; at two bonded surface atoms (bare In and bare Sb))", "what_changes": "the reaction", "here": "Zn(C₂H₅)₂(g) → ZnC₂H₅* + C₂H₅*"}], "method": {"slab": "The slab has 5 atomic layers, and was built at the bulk's r²SCAN+rVV10 lattice constants. Its lowest layer is held, as is the underside's ending of H. The top's reconstruction and cover were chosen, and weren't tested against others. For this record DFT relaxed all but the 24 held atoms of the slab's 72 (In₃₀Sb₃₀H₁₂), in a periodic cell of 13.83 by 13.04 Å at 90° (1.80 nm²) that is 30 Å high.", "dft": "Plane-wave PAW DFT in our DFT code, with a cutoff of 510 eV (around which the plane waves fade out), a 2×2 mesh of k-points shifted from Γ by 0.5 and 0.5 of a step, Gaussian smearing of 0.02 eV and a dipole correction. Each gas is one molecule in a box, at the same cutoff. Structures were converged on r²SCAN+rVV10's own forces, to 0.03 eV/Å unless a doubt says otherwise, by our optimiser, in which a learned potential only chooses the next point. Each energy is then a single point with a search for lower electronic states, magnetic ones included. The values in HSE06-D3(BJ), rev-vdW-DF2, RPBE and ωB97M-V are such single points on r²SCAN+rVV10's structures, and not those methods' own minima or saddles. RPBE has no dispersion term, so can put a state that dispersion binds, as it does a large adsorbed molecule, far too high.", "search": "Paths were searched with the potential PET-MAD (PET-MAD-S 1.6, learned from r²SCAN without spin), with D3(BJ) added. From 2 choices of reacting atoms it relaxed 110 poses with the bonds half made, tried to climb from 16 of them to saddles, and drove the bonds from 10 other starts, and found 19 paths, repeats included. The choices were of these sorts: ZnC₂H₅ goes to the In atom and C₂H₅ to the Sb atom; ZnC₂H₅ goes to the Sb atom and C₂H₅ to the In atom. 2 of the lowest paths were then tried in DFT. The record gives one that runs downhill from the gas if there is one, and otherwise the lowest, preferring those without side reactions. Each saddle has a negative curvature in DFT, and was followed down on both sides. A lower path, or another reaction altogether, may exist. Any barrier between the gas and the path's start wasn't searched for in DFT.", "zero_point_terms": "They are harmonic, from the vibrations of 17 atoms at and around the reacting bonds, with all the others held. Each is for r²SCAN+rVV10's own states, and needn't suit a method whose value is between others. None is given for a value whose free molecule isn't wholly among those atoms.", "warnings": "The optimiser's points go through the program's interface for dynamics, which can warn of a trajectory's energy whenever the search jumps to an unrelated structure. A real change of electronic state at a given structure shows against its single point, and is then listed as a doubt."}, "known_errors": ["This sort of step missed our check against measurements. Against 3 measured activation energies of hydrides' and HCl's sticking on Si(001) and Ge(001), with zero-point terms added and the lowest of our mechanisms for each, r²SCAN+rVV10 was off by 0.33 eV on average (98% of their mean size), and too low in each. On the same structures the error was 0.26 eV (77%) in HSE06-D3(BJ), 0.21 eV (62%) in rev-vdW-DF2, 0.19 eV (57%) in RPBE. An apparent activation energy of sticking is only a rough measure of the saddle's energy from the gas.", "In 94 random steps of this kind, a second search with two to four times the tries found a path more than 0.1 eV lower, or one with no barrier, in 6, where barriers averaged 1.0 eV. Six slower ones hadn't ended, and neither search can find a mechanism that wasn't among its routes.", "On our structures, mostly of non-metals, VASP's single points repeated 133 of r²SCAN+rVV10's barriers to 0.008 eV on average (1% of their mean size), and 159 reaction energies to 0.012 eV (1%). A finer k-mesh moved such values by under 0.01 eV on average (under 1%), and by 0.17 eV at most.", "Energies are electronic ones, extrapolated to no smearing, with no zero-point, thermal or entropy terms and no spin–orbit coupling. They hold for this slab and coverage, and the slab's size wasn't varied for this case."], "reacting_bonds": {"site_and_mechanism": "ZnC₂H₅ goes to the Sb atom and C₂H₅ to the In atom", "bonds_to_form": ["Zn73–Sb4", "C74–In8"], "bonds_to_break": ["Zn73–C74"]}, "outcome": "One saddle was found on the path.", "values": [{"quantity": "barrier", "definition": "The energy of the saddle less that of the adsorbed complex. The path itself starts 0.25 eV above the latter, and no barrier between those two was calculated.", "eV": {"r²SCAN+rVV10": 0.48, "HSE06-D3(BJ)": 0.52, "rev-vdW-DF2": 0.53, "RPBE": 0.35, "ωB97M-V": 0.56}, "agreement": "The slab's 4 methods with dispersion span 0.08 eV, or 17% of r²SCAN+rVV10's value.", "zero_point_term_to_add_eV": {"r²SCAN+rVV10": 0.0}}, {"quantity": "saddle's energy from the gas", "definition": "The energy of the saddle less that of the reactants apart. It's negative where the saddle lies below the gas's level.", "eV": {"r²SCAN+rVV10": -0.44, "HSE06-D3(BJ)": -0.57, "rev-vdW-DF2": -0.15, "RPBE": 0.67, "ωB97M-V": -0.42}, "agreement": "The slab's 4 methods with dispersion agree on the sign, and span 0.42 eV, or 95% of r²SCAN+rVV10's value. RPBE, without dispersion, has the opposite sign to r²SCAN+rVV10."}, {"quantity": "reverse barrier", "definition": "The energy of the saddle less that of the path's end.", "eV": {"r²SCAN+rVV10": 0.59, "HSE06-D3(BJ)": 0.72, "rev-vdW-DF2": 0.67, "RPBE": 0.62, "ωB97M-V": 0.72}, "agreement": "The slab's 4 methods with dispersion span 0.13 eV, or 22% of r²SCAN+rVV10's value.", "zero_point_term_to_add_eV": {"r²SCAN+rVV10": -0.02}}, {"quantity": "largest rise", "definition": "Each method's own largest rise from one state to a later one, between the reactants and the products, among the states that it calculated. In r²SCAN+rVV10 it's from the adsorbed complex to the saddle.", "eV": {"r²SCAN+rVV10": 0.48, "HSE06-D3(BJ)": 0.52, "rev-vdW-DF2": 0.53, "RPBE": 0.67, "ωB97M-V": 0.56}, "agreement": "The slab's 4 methods with dispersion span 0.08 eV, or 17% of r²SCAN+rVV10's value.", "zero_point_term_to_add_eV": {"r²SCAN+rVV10": 0.0}}, {"quantity": "adsorption energy", "definition": "The energy of the adsorbed complex less that of the reactants apart. It's negative where the gas binds, before it reacts. Only places near the reacting sites were searched.", "eV": {"r²SCAN+rVV10": -0.92, "HSE06-D3(BJ)": -1.08, "rev-vdW-DF2": -0.68, "RPBE": 0.32, "ωB97M-V": -0.99}, "agreement": "The slab's 4 methods with dispersion agree on the sign, and span 0.40 eV, or 43% of r²SCAN+rVV10's value. RPBE, without dispersion, has the opposite sign to r²SCAN+rVV10."}, {"quantity": "reaction energy", "definition": "The energy of the path's end less that of the reactants apart. It's negative where the step releases energy. The product is the minimum in which this path ends, and may not be the lowest.", "eV": {"r²SCAN+rVV10": -1.03, "HSE06-D3(BJ)": -1.29, "rev-vdW-DF2": -0.81, "RPBE": 0.05, "ωB97M-V": -1.15}, "agreement": "The slab's 4 methods with dispersion agree on the sign, and span 0.48 eV, or 47% of r²SCAN+rVV10's value. RPBE, without dispersion, has the opposite sign to r²SCAN+rVV10."}, {"quantity": "reaction energy to the lowest product found", "definition": "The same equation's energy, to the lowest product of a separate search over sites and conformers, which a learned potential proposed and DFT relaxed. No path to that product was calculated. This case's series take this value. Its route or site, before it relaxed: ZnC₂H₅ goes to the Sb atom and C₂H₅ to the In atom. In it Sb4 is bonded to Zn73, In7, In16 and In8; In8 is bonded to C74, Sb5, Sb20 and Sb4; Zn73 is bonded to C81 and Sb4; C74 is bonded to H80, H79, C75 and In8.", "eV": {"r²SCAN+rVV10": -1.1, "HSE06-D3(BJ)": -1.33, "rev-vdW-DF2": -0.86, "RPBE": -0.07, "ωB97M-V": -1.21}, "agreement": "The slab's 4 methods with dispersion agree on the sign, and span 0.47 eV, or 43% of r²SCAN+rVV10's value. RPBE, without dispersion, has the same sign as r²SCAN+rVV10."}], "rate_constants": {"about": "log₁₀ of rates in s⁻¹ over one saddle at one site, by harmonic transition-state theory. Each takes its method's energies, and r²SCAN+rVV10's quantum vibrations of the atoms that the zero-point terms cover, with those under 50 cm⁻¹ raised to that. The spread is that of the methods with dispersion. It isn't the whole error, since tunnelling, other paths, anharmonic motion and the other atoms' entropy are left out. None is given where a barrier is too low for the theory, or from a molecule that the method binds by under 3kT. They haven't been checked against measurements, and aren't rates of growth or etching.", "tables": [{"of": "From the adsorbed complex over the saddle. The molecule can desorb instead, so this doesn't rank gases by how readily they react.", "rates": [{"celsius": 300, "log10_per_second": {"r²SCAN+rVV10": 7.9, "HSE06-D3(BJ)": 7.6, "rev-vdW-DF2": 7.5, "RPBE": null, "ωB97M-V": 7.2}, "spread_in_decades": 0.7}, {"celsius": 400, "log10_per_second": {"r²SCAN+rVV10": 8.6, "HSE06-D3(BJ)": 8.3, "rev-vdW-DF2": 8.2, "RPBE": null, "ωB97M-V": 8.0}, "spread_in_decades": 0.6}, {"celsius": 500, "log10_per_second": {"r²SCAN+rVV10": 9.0, "HSE06-D3(BJ)": 8.8, "rev-vdW-DF2": 8.7, "RPBE": null, "ωB97M-V": 8.5}, "spread_in_decades": 0.5}]}, {"of": "Backwards from the path's end over the saddle.", "rates": [{"celsius": 300, "log10_per_second": {"r²SCAN+rVV10": 7.1, "HSE06-D3(BJ)": 5.9, "rev-vdW-DF2": 6.4, "RPBE": 6.8, "ωB97M-V": 5.9}, "spread_in_decades": 1.2}, {"celsius": 400, "log10_per_second": {"r²SCAN+rVV10": 7.8, "HSE06-D3(BJ)": 6.8, "rev-vdW-DF2": 7.3, "RPBE": 7.6, "ωB97M-V": 6.8}, "spread_in_decades": 1.0}, {"celsius": 500, "log10_per_second": {"r²SCAN+rVV10": 8.4, "HSE06-D3(BJ)": 7.5, "rev-vdW-DF2": 7.9, "RPBE": 8.2, "ωB97M-V": 7.5}, "spread_in_decades": 0.9}]}]}, "states": {"about": "All of these are r²SCAN+rVV10's, unless a key names another method. An atom's number is its place in the cell, and a bonded neighbour is any atom within about 1.3 times the sum of the covalent radii, which at a saddle can be a mere contact. Energies count from the surface before the step, with any arriving gas far away. An imaginary wavenumber is from DFT's curvature along a direction that the optimiser's model gave, so its size is a lower limit. A slab's gap and edges are those of the whole thin slab at its k-points, surface states and underside included, so they aren't the material's own. Those points omit Γ, so they can overstate even the slab's gap, and serve only to compare states. Where a molecule has no bound empty level, its LUMO is a state of its box. The dipole is the whole cell's, and is positive where its positive end is on top.", "in_order": [{"state": "the surface before the step", "is": "a minimum", "bonded_neighbours_Å": {"Sb4": "In7 2.81, In8 2.81, In16 2.84", "In8": "Sb20 2.80, Sb5 2.81, Sb4 2.81"}, "bader_charges_e": {"Sb4": -0.42, "In8": 0.47}, "gap_eV": {"r²SCAN+rVV10": 1.45, "HSE06-D3(BJ)": 1.76}, "band_edges_from_the_vacuum_eV": {"r²SCAN+rVV10": {"highest_filled": -5.04, "lowest_empty": -3.59}, "HSE06-D3(BJ)": {"highest_filled": -5.16, "lowest_empty": -3.4}}, "dipole_e_Å": 0.25}, {"state": "the arriving gas", "is": "a molecule of ZnC₄H₁₀", "lengths_Å": {"Zn73–C74": 1.93}, "bonded_neighbours_Å": {"Zn73": "C81 1.93, C74 1.93", "C74": "H80 1.10, H79 1.10, C75 1.53, Zn73 1.93"}, "bader_charges_e": {"Zn73": 0.78, "C74": -0.31}, "homo_lumo_gap_eV": {"r²SCAN+rVV10": 5.11, "HSE06-D3(BJ)": 5.47}}, {"state": "the adsorbed complex", "is": "a minimum off the path, the lowest that was found with the gas whole, which may lie at another site", "energy_eV": -0.92, "lengths_Å": {"Zn73–C74": 1.95, "Zn73–Sb4": 3.17, "C81–In2": 3.14}, "bonded_neighbours_Å": {"In2": "Sb14 2.80, Sb11 2.81, Sb10 2.82", "Sb4": "In7 2.82, In8 2.82, In16 2.85, Zn73 3.17", "Zn73": "C81 1.95, C74 1.95, Sb4 3.17", "C74": "H79 1.10, H80 1.10, C75 1.54, Zn73 1.95", "C81": "H87 1.10, H86 1.10, C82 1.54, Zn73 1.95"}, "bader_charges_e": {"In2": 0.53, "Sb4": -0.46, "Zn73": 0.75, "C74": -0.33, "C81": -0.33, "sum over the atoms from the gas": -0.13}, "gap_eV": {"r²SCAN+rVV10": 1.48, "HSE06-D3(BJ)": 1.79}, "dipole_e_Å": 0.35}, {"state": "the path's start", "is": "a minimum", "energy_eV": -0.67, "lengths_Å": {"Zn73–Sb4": 3.26, "C74–In8": 2.86, "Zn73–C74": 1.99}, "other_bonds_since_the_reactants": "In8–Zn73 formed"}, {"state": "the saddle", "is": "a saddle", "energy_eV": -0.44, "lengths_Å": {"Zn73–Sb4": 2.66, "C74–In8": 2.31, "Zn73–C74": 2.49}, "angles_deg": {"C74–Zn73–Sb4": 100, "Zn73–C74–In8": 69}, "imaginary_wavenumber_per_cm": 63, "bonded_neighbours_Å": {"Sb4": "Zn73 2.66, In7 2.81, In16 2.81, In8 2.92", "In8": "C74 2.31, Zn73 2.72, Sb20 2.78, Sb5 2.87, Sb4 2.92", "Zn73": "C81 1.95, Sb4 2.66, In8 2.72", "C74": "H79 1.10, H80 1.10, C75 1.52, In8 2.31"}, "bader_charges_e": {"Sb4": -0.62, "In8": 0.6, "Zn73": 0.69, "C74": -0.37, "sum over the atoms from the gas": -0.03}, "gap_eV": {"r²SCAN+rVV10": 1.43, "HSE06-D3(BJ)": 1.75}, "dipole_e_Å": 0.38}, {"state": "the path's end", "is": "a minimum", "energy_eV": -1.03, "lengths_Å": {"Zn73–Sb4": 2.51, "C74–In8": 2.2, "Zn73–C74": 5.29}, "bonded_neighbours_Å": {"Sb4": "Zn73 2.51, In7 2.82, In16 2.85, In8 2.94", "In8": "C74 2.20, Sb20 2.83, Sb5 2.83, Sb4 2.94", "Zn73": "C81 1.94, Sb4 2.51", "C74": "H80 1.09, H79 1.09, C75 1.52, In8 2.20"}, "bader_charges_e": {"Sb4": -0.56, "In8": 0.74, "Zn73": 0.55, "C74": -0.3, "sum over the atoms from the gas": -0.16}, "gap_eV": {"r²SCAN+rVV10": 1.48, "HSE06-D3(BJ)": 1.79}, "dipole_e_Å": 0.48}]}, "structures": {"about": "Positions in Å of the reacting groups and the atoms that hold them, with the vacuum along +z. The slab is periodic in its plane, so two bonded atoms may be printed a cell apart. The minima and saddles are r²SCAN+rVV10's.", "the path's start": "Sb4 2.29 4.53 16.90; Sb5 6.94 4.52 16.89; In7 -0.01 5.93 16.10; In8 4.62 6.01 16.21; In16 2.30 3.19 14.41; Sb20 4.61 8.07 14.31; Zn73 4.61 5.42 19.01; C74 4.76 7.39 18.72; C75 6.13 7.81 19.26; H76 6.20 8.89 19.40; H77 6.36 7.34 20.22; H78 6.93 7.52 18.57; H79 4.55 7.93 17.79; H80 3.95 7.72 19.38; C81 4.60 3.72 19.94; C82 5.82 3.49 20.83; H83 5.79 2.51 21.32; H84 6.75 3.53 20.25; H85 5.90 4.24 21.62; H86 3.68 3.66 20.52; H87 4.53 2.94 19.18", "the saddle": "Sb4 2.27 4.60 16.71; Sb5 6.84 4.51 16.90; In7 -0.10 6.00 16.15; In8 4.64 6.29 16.41; In16 2.34 3.11 14.33; Sb20 4.63 8.08 14.29; Zn73 4.04 4.92 18.68; C74 4.50 7.35 18.46; C75 5.89 7.70 18.98; H76 5.85 8.43 19.80; H77 6.42 6.82 19.35; H78 6.51 8.14 18.19; H79 3.98 8.23 18.08; H80 3.85 7.02 19.29; C81 4.56 4.05 20.36; C82 5.72 4.69 21.12; H83 5.93 4.14 22.04; H84 6.64 4.68 20.53; H85 5.51 5.72 21.39; H86 3.65 4.03 20.97; H87 4.78 3.02 20.09", "the path's end": "Sb4 2.38 4.99 16.50; Sb5 6.88 4.51 16.97; In7 -0.21 5.99 16.08; In8 4.89 6.51 16.73; In16 2.34 3.19 14.29; Sb20 4.65 8.00 14.33; Zn73 2.45 3.01 18.05; C74 4.75 7.75 18.53; C75 6.02 7.71 19.35; H76 5.95 8.35 20.24; H77 6.26 6.70 19.69; H78 6.89 8.07 18.78; H79 4.52 8.77 18.19; H80 3.89 7.40 19.10; C81 2.83 1.45 19.13; C82 4.31 1.10 19.11; H83 4.52 0.13 19.58; H84 4.72 1.06 18.08; H85 4.92 1.85 19.62; H86 2.50 1.64 20.16; H87 2.22 0.62 18.76"}, "run_times": ["relaxations with the learned potential PET-MAD and D3(BJ) (72 atoms): 26 s on 8 vCPUs (AMD EPYC).", "search for the step's paths with the learned potential PET-MAD and D3(BJ) (87 atoms): 1,964 s on 16 vCPUs (AMD EPYC).", "r²SCAN+rVV10 relaxation in our DFT code, with the learned potential PET-MAD choosing the steps, 7 runs (72 to 87 atoms): 70 to 323 s each on 16 vCPUs (AMD EPYC, Intel Xeon).", "r²SCAN+rVV10 single point in our DFT code, with a search for lower electronic states, 10 runs (72 to 87 atoms): 157 to 551 s each on 16 vCPUs (AMD EPYC, AMD EPYC 9755, Intel Xeon, Intel Xeon 6975P-C).", "r²SCAN+rVV10 relaxation of a molecule in our DFT code, with the learned potential PET-MAD choosing the steps (15 atoms): 31 s on 8 vCPUs (AMD EPYC).", "r²SCAN+rVV10 single point of a molecule in our DFT code, with a search for lower electronic states (15 atoms): 25 s on 8 vCPUs (AMD EPYC).", "r²SCAN+rVV10 search for saddles and their ends in our DFT code, with the learned potential PET-MAD choosing the steps (87 atoms): 9,048 s on 16 vCPUs (Intel Xeon).", "search for the lowest product with the learned potential PET-MAD and D3(BJ) (87 atoms): 294 s on 16 vCPUs (Intel Xeon).", "rev-vdW-DF2 single point in our DFT code, with a search for lower electronic states, 2 runs (72 to 87 atoms): 136 to 228 s each on 16 vCPUs (AMD EPYC, AMD EPYC 9755).", "RPBE single point in our DFT code, with a search for lower electronic states, 2 runs (72 to 87 atoms): 87 to 105 s each on 16 vCPUs (AMD EPYC).", "HSE06-D3(BJ) single point in our DFT code, with a search for lower electronic states, 2 runs (72 to 87 atoms): 33 to 42 s each on one H100.", "ωB97M-V single point in our DFT code, with a search for lower electronic states, 2 runs (72 to 87 atoms): 106 to 110 s each on one H100.", "rev-vdW-DF2 single point of a molecule in our DFT code, with a search for lower electronic states (15 atoms): 20 s on 8 vCPUs (AMD EPYC).", "RPBE single point of a molecule in our DFT code, with a search for lower electronic states (15 atoms): 10 s on 8 vCPUs (AMD EPYC).", "HSE06-D3(BJ) single point of a molecule in our DFT code, with a search for lower electronic states (15 atoms): 30 s on 8 vCPUs (AMD EPYC).", "ωB97M-V single point of a molecule in our DFT code, with a search for lower electronic states (15 atoms): 63 s on 8 vCPUs (AMD EPYC).", "rev-vdW-DF2 single points on 3 structures in our DFT code, with a search for lower electronic states (87 atoms): 868 s on 16 vCPUs (Intel Xeon).", "RPBE single points on 3 structures in our DFT code, with a search for lower electronic states (87 atoms): 298 s on 16 vCPUs (AMD EPYC).", "HSE06-D3(BJ) single points on 3 structures in our DFT code, with a search for lower electronic states (87 atoms): 92 s on one H100.", "ωB97M-V single points on 3 structures in our DFT code, with a search for lower electronic states (87 atoms): 322 s on one H100.", "r²SCAN+rVV10 force constants by finite differences in our DFT code, 4 runs (72 to 87 atoms): 826 to 3,981 s each on 16 vCPUs (AMD EPYC, Intel Xeon).", "r²SCAN+rVV10 force constants by finite differences in our DFT code (15 atoms): 206 s on 8 vCPUs (AMD EPYC)."]}